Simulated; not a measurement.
{"formula": "Cd4As2I3", "space_group": "Pa-3", "property": "the band gap in LAK, TASK, mTASK or HLE17, semilocal stand-ins for a hybrid", "method": {"name": "a meta-GGA made for gaps, starting from the crystal as relaxed in r²SCAN+rVV10", "program": "VASP 6.6.1", "settings": {"functional": "mTASK"}, "in_general": "Each meta-GGA is self-consistent on the ground state's structure and magnetic order, without spin–orbit coupling. Against measured gaps, our mean signed errors for s–p semiconductors and for insulators over 4.5 eV were: TASK +0.1 and −0.5 eV, mTASK +0.4 and +0.5, LAK −0.2 and −2.4, HLE17 −0.3 and −1.7, and r²SCAN −0.6 and −2.5. All were low for oxides with empty d shells, and TASK averaged −0.7 in oxides and fluorides. VASP gives the levels, and our own scripts find the band edges. Any check in GPAW calls Libxc through a wrapper of our own for LAK and HLE17, and makes some of its PAW files afresh."}, "structure": {"cell": {"a": 13.018}, "sites": [["Cd", "8c", 0.2174, 0.2174, 0.2174], ["Cd", "24d", 0.0003, 0.244, 0.5332], ["As", "8c", 0.1029, 0.1029, 0.1029], ["As", "8c", 0.4465, 0.4465, 0.4465], ["I", "24d", 0.0619, 0.7427, 0.6879]], "relaxed_in": "r²SCAN+rVV10", "starting_structure": "a measured one from the Crystallography Open Database"}, "values": {"band_gap_in_mTASK_in_eV": null, "excess_of_the_least_direct_gap_over_the_band_gap_in_mTASK_in_eV": null}, "notes_on_the_results": {"notes": ["Band gap in mTASK, by VASP, on the structure that r²SCAN+rVV10 gave: not settled, since the electrons did not reach self-consistency. VASP's last run ended with a residual of 0.0589 in the density, where under 0.02 is needed."]}, "run_times": {"this_calculation": ["VASP, mTASK ground state and band-edge search, with its SCF unconverged (72 atoms, 4 k-points): 2.9 h on 60 vCPUs (AMD EPYC)."]}}